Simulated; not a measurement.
{"formula": "Sr3Sn2As4", "space_group": "C2/c", "property": "Bader charges", "method": {"name": "r²SCAN+rVV10, with Bader's analysis of the density", "program": "our DFT code", "known_error": "In our tests on over 100 crystals, our DFT code's and VASP's mean charges of an element differed by 0.01 e in the median, and by about 0.3 e at most, in perchlorates, where our DFT code's match a calculation with all the electrons."}, "notes": ["Sites are numbered by element in the order of the structure's list, and are given only where an element's atoms differ by 0.05 e or more.", "A Bader charge is not an oxidation state: in a salt it's usually smaller, and in an alloy it also counts how the atoms share the space.", "Our own script averages the atoms' charges, and gives any maximum of the density on a bond between two like atoms of a non-metal or metalloid to those atoms.", "The values leave out spin–orbit coupling."], "caution": "The crystal's structure or ground state is in some doubt; see the notes after the results.", "structure": {"cell": {"a": 9.704, "b": 17.387, "c": 7.518, "beta": 121.9}, "sites": [["Sr", "4e", 0, 0.0615, 0.25], ["Sr", "4e", 0, 0.5619, 0.25], ["Sr", "4e", 0, 0.8159, 0.25], ["Sn", "8f", 0.1655, 0.3252, 0.3452], ["As", "8f", 0.2397, 0.0554, 0.7549], ["As", "8f", 0.2459, 0.1914, 0.2528]], "relaxed_in": "r²SCAN+rVV10", "starting_structure": "a guess, made by putting other elements into another crystal's structure, and relaxing or resizing it with learned potentials"}, "values": {"mean_charges_e": {"Sr": 1.46, "Sn": 0.54, "As": -1.36}, "charges_of_unlike_sites_e": {"As1": -1.47, "As2": -1.25}, "mean_basin_volumes_Å3": {"Sr": 20.8, "Sn": 24.8, "As": 39.3}}, "ground_state": {"method": "r²SCAN+rVV10", "program": "our DFT code", "energy_above_hull_meV_per_atom": 30, "magnetic_order": "none"}, "notes_on_the_results": {"notes": ["The remaining notes are on the crystal's structure and ground state.", "The crystal lies 30 meV per atom above another structure of this formula, one from the Materials Project in space group P2_1/c.", "At its size, the gap in r²SCAN+rVV10 is typically 20 to 40% too narrow, by our tests, and can be under half the real one."]}, "run_times": {"this_property": ["Our DFT code, r²SCAN+rVV10 single point with Bader charges (18 atoms, 80 k-points): 24 s on 16 vCPUs (Intel Xeon)."]}}